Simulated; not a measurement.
{"formula": "Ba2ScNpSe6", "space_group": "P2_1/c", "property": "electric field gradients and quadrupole couplings", "method": {"name": "r²SCAN+rVV10", "program": "dft", "known_error": "In our tests on 74 crystals, none a known magnet or with a U, 83 quadrupole couplings lay typically 10% from the measured ones, but small ones can be far off, and in four salts with nearly degenerate d orbitals Fe's Mössbauer splittings were mostly 1.6 to 3 times too large."}, "notes": ["The gradients are for atoms at rest. Vzz is the tensor's principal value of largest size. A coupling is the size of eQVzz/h, for the isotope's tabulated quadrupole moment Q (Stone, IAEA, INDC(NDS)-0833, 2021). A site's number counts its element's sites in the structure's order.", "Spin–orbit coupling is left out, which can move the gradients at and beside Np. In our tests it moved some heavy elements' by next to nothing, and Bi's in Bi₂Se₃ by over half.", "The gradients are those of the magnetic state, whose order, uneven filling of the orbitals or slight distortion can give a site a gradient or an asymmetry that the structure's symmetry forbids. Where it makes a site's atoms differ, the largest is given. An NQR line leaves out the hyperfine field of that order, which would split it.", "The remaining notes are on the crystal's structure and ground state.", "A partly filled 5f shell has several states in r²SCAN, and a calculation can end in one that is up to 0.1 eV per atom above the lowest, with another gap and another ranking of the magnetic orders.", "The ground state's moments on neptunium are the spins alone, without the orbital moments that spin–orbit coupling brings. The real moments on neptunium, and their order, may be quite different, or they may vanish.", "r²SCAN puts the filled 5f levels of neptunium too high and the empty ones too low, so the real gap may be much wider than r²SCAN's.", "r²SCAN+rVV10 can choose the wrong magnetic order, or give one to a crystal that really has none."], "caution": "Some of these results are doubtful; see the notes after them.", "structure": {"cell": {"a": 7.322, "b": 7.556, "c": 12.843, "beta": 125.01}, "sites": [["Ba", "4e", 0.2326, 0.0654, 0.7498], ["Sc", "2a", 0, 0, 0], ["Np", "2d", 0.5, 0, 0.5], ["Se", "4e", 0.1582, 0.2043, 0.4594], ["Se", "4e", 0.2579, 0.7002, 0.4615], ["Se", "4e", 0.3249, 0.0067, 0.2477]], "relaxed_in": "r²SCAN+rVV10", "starting_structure": "a calculated one from the Alexandria database"}, "values": {"sites": {"Ba": {"Vzz_1e21_V_per_m2": -3.49, "asymmetry": 0.77, "isotope": "137Ba", "quadrupole_coupling_size_MHz": 19.9, "highest_NQR_line_MHz": 10.9}, "Sc": {"Vzz_1e21_V_per_m2": 0.58, "asymmetry": 0.65, "Vzz_axis": "at 83° to its shortest bond (to Se)", "isotope": "45Sc", "quadrupole_coupling_size_MHz": 3.07, "highest_NQR_line_MHz": 0.629}, "Np": {"Vzz_1e21_V_per_m2": null}, "Se1": {"Vzz_1e21_V_per_m2": 3.79, "asymmetry": 0.88}, "Se2": {"Vzz_1e21_V_per_m2": -3.18, "asymmetry": 0.62}, "Se3": {"Vzz_1e21_V_per_m2": 2.89, "asymmetry": 0.43}}}, "ground_state": {"method": "r²SCAN+rVV10", "program": "dft", "energy_above_hull_meV_per_atom": 55, "magnetic_order": "antiferromagnetic"}, "notes_on_the_results": {"notes": ["In 10²¹ V/m², Vzz comes out as +8.87 (asymmetry 0.22) at Np. That isn't given as a value, since the f shell may be partly filled, and this calculation can't be relied on for which of its orbitals are filled.", "Where the asymmetry is near 1, Vzz's sign and axis say little.", "The remaining notes are on the crystal's structure and ground state.", "The ground state's band edges weren't searched for again with spin–orbit coupling, so its gap with that may be too wide."]}, "run_times": {"this_property": ["r²SCAN+rVV10 single point with electric field gradients (40 atoms, 36 k-points, spin-polarised): 6.0 min on 16 vCPUs (Intel Xeon)."]}}